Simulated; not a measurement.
{"formula": "MnNbTe5", "space_group": "P2_1/m", "property": "band gap", "method": {"name": "HSE06, without phonons or spin–orbit coupling", "program": "dft", "known_error": "In our tests HSE06 left no gap in two magnets that are measured to have one of about 1 eV or more."}, "notes": ["The calculation keeps the crystal's symmetry, so it could miss a gap that needs orbitals or charges to order, or atoms to pair.", "Spin–orbit coupling, which is left out, can open a gap in a partly filled 4d or 5d shell.", "The remaining notes are on the crystal's structure and ground state.", "A non-collinear magnetic order, of which none was calculated, may be lower.", "r²SCAN+rVV10 can give a metal moments that are too large, or that the real one lacks, and can choose the wrong order."], "caution": "The crystal's structure or ground state is in some doubt; see the notes after the results.", "values": {"band_gap_eV": 0.0}, "structure": {"cell": {"a": 9.959, "b": 3.767, "c": 11.434, "beta": 114.51}, "sites": [["Mn", "2e", 0.0702, 0.25, 0.3907], ["Nb", "2e", 0.7668, 0.25, 0.8757], ["Te", "2e", 0.0204, 0.25, 0.1294], ["Te", "2e", 0.1416, 0.25, 0.6541], ["Te", "2e", 0.3266, 0.25, 0.9813], ["Te", "2e", 0.4642, 0.25, 0.2503], ["Te", "2e", 0.7264, 0.25, 0.6009]], "relaxed_in": "r²SCAN+rVV10", "starting_structure": "a guess, made by putting other elements into another crystal's structure, and relaxing or resizing it with learned potentials"}, "ground_state": {"method": "r²SCAN+rVV10", "program": "dft", "energy_above_hull_meV_per_atom": 12, "band_gap_eV": 0.0, "band_gap_with_spin_orbit_eV": 0.0, "magnetic_order": "ferromagnetic", "kind_of_order_is_decided_in_this_method": false}, "notes_on_the_results": {"notes": ["Neither spin has a gap at the Fermi level in HSE06.", "The remaining notes are on the crystal's structure and ground state.", "The magnetic order is undecided, since the lowest states are too close to rank with confidence."]}, "run_times": {"this_property": ["HSE06 single point with band energies, 2 runs (14 atoms, 48 k-points, bands at 13 k-points, spin-polarised): 91 s to 1.7 min each on 32 vCPUs.", "PBEsol+U single point, 2 runs (14 atoms, 12 k-points, spin-polarised): 10 to 15 s each on 4 vCPUs.", "PBEsol+U search for the lowest filling of the orbitals (14 atoms, 12 k-points, spin-polarised, light settings): 5.0 min on 4 vCPUs (Intel Xeon).", "Together these used 2.1 vCPU-hours."]}}